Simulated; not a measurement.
{"formula": "C7H6N4S", "space_group": "P-1", "property": "effective masses", "method": {"name": "r²SCAN+rVV10 without spin–orbit coupling or phonons, as the bare bands' conductivity masses, averaged over each edge's carriers at 300 K", "program": "The DFT code and BoltzTraP2 26.3.1"}, "notes": ["A carrier's mass is the harmonic mean over directions.", "The distance to the next band is the least at one k-point, among the states within 0.1 eV of the edge.", "Values are capped at 50 mₑ. A heavier mass is only rough, and the interpolation's noise can make it far too light.", "Coordinates of k are in the reciprocal axes of the conventional cell.", "The remaining notes are on the crystal's structure and ground state.", "In a crystal of molecules, the gap in r²SCAN+rVV10 was typically 35 to 45% narrower than by G₀W₀ in our tests."], "structure": {"cell": {"a": 3.784, "b": 8.569, "c": 11.742, "alpha": 86.89, "beta": 89.66, "gamma": 83.25}, "sites": [["C", "2i", 0.0303, 0.249, 0.2408], ["C", "2i", 0.06, 0.6794, 0.6548], ["C", "2i", 0.0564, 0.0316, 0.8261], ["C", "2i", 0.0744, 0.9047, 0.7444], ["C", "2i", 0.1766, 0.3571, 0.1673], ["C", "2i", 0.3184, 0.3351, 0.0583], ["C", "2i", 0.3461, 0.7699, 0.472], ["H", "2i", 0.2175, 0.9245, 0.1527], ["H", "2i", 0.129, 0.7753, 0.4106], ["H", "2i", 0.186, 0.1303, 0.7905], ["H", "2i", 0.1898, 0.9892, 0.9062], ["H", "2i", 0.5013, 0.867, 0.452], ["H", "2i", 0.4867, 0.3425, 0.5318], ["N", "2i", 0.003, 0.4677, 0.357], ["N", "2i", 0.2064, 0.7864, 0.5861], ["N", "2i", 0.2135, 0.9222, 0.6412], ["N", "2i", 0.4435, 0.3145, 0.9692], ["S", "2i", 0.1757, 0.5296, 0.2375]], "relaxed_in": "r²SCAN+rVV10", "starting_structure": "a measured one from the Crystallography Open Database"}, "values": {"electron_mass_mₑ": 9.9, "electron_masses_by_direction_mₑ": {"at 7° from the normal to the bc plane": 4.6, "at 4° from [01−1]": 13, "at 17° from [011]": "over 50"}, "electron_density_of_states_mass_mₑ": 9.1, "effective_density_of_conduction_states_at_300_K_per_cm3": 6.8e+20, "conduction_bottom_at": "Γ", "distance_to_the_next_conduction_band_eV": 0.03, "hole_mass_mₑ": 5.4, "hole_masses_by_direction_mₑ": {"at 18° from the normal to the ab plane": 2.9, "at 9° from [1−10]": 5.8, "at 29° from a": 30}, "hole_density_of_states_mass_mₑ": 7.7, "effective_density_of_valence_states_at_300_K_per_cm3": 5.4e+20, "valence_top_at": "near k = (0.15, 0.21, −0.33)", "distance_to_the_next_valence_band_eV": 0.03}, "ground_state": {"method": "r²SCAN+rVV10", "program": "dft", "energy_above_hull_meV_per_atom": 306, "magnetic_order": "none"}, "notes_on_the_results": {"notes": ["Electrons, whose edge lies at Γ: 4.63 mₑ at 7° from the normal to the bc plane, 12.6 at 4° from [01−1] and 120 at 17° from [011], with a harmonic mean of 9.88. Their density-of-states mass, with all bands and valleys, is 9.06 mₑ. At the edge's own wavevector, the next band lies 0.10 eV higher. Among the states within 0.1 eV of the edge, that vertical distance falls to about 0.03 eV.", "The remaining notes are on the crystal's structure and ground state.", "Its volume ends 6% smaller and its cell's c ends 6% shorter than in the measured structure from which it began. The calculation leaves out thermal and zero-point expansion."], "on_the_method": {"known_error": "We have no test on crystals of molecules or on bands as narrow as its electrons' and holes', whose masses depend strongly on the functional, and whose real carriers often hop as small polarons."}}, "run_times": {"this_property": ["r²SCAN+rVV10 single point with band energies, 6 runs (36 atoms, 24 k-points): from 6 s (bands at 2 k-points) to 56 s (bands at 320 k-points) on 16 vCPUs (Intel Xeon), summing to 3.1 min.", "BoltzTraP2, band interpolation and Boltzmann transport (36 atoms, 4 bands, 572 irreducible k-points): 6 s on 4 vCPUs (AMD EPYC).", "Together these used 51 vCPU-minutes."]}}